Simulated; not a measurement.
{"film": "amorphous In–Zn oxide (In:Zn = 1:5)", "defect": "an added water molecule", "series": "Water molecules in amorphous In–Zn oxide (In:Zn = 1:5), from site to site", "method": "Plane-wave PAW DFT in our DFT code, at the one k-point (¼, ¼, ¼) and at the film's own fixed lattice. r²SCAN found the structures, with the middle of a smooth cutoff at 330 eV in the searches and then at 540 eV. HSE06, DD-PBE0 and HISS are single points at those structures, at 510 eV. DD-PBE0 has 1/ε∞ = 0.253 of exact exchange, by the film's calculated ε∞, and HISS is a double range-separated hybrid. An even number of electrons was relaxed without spin, and then tested for a lower magnetic state in r²SCAN, but not in the hybrids. \"HSE06, relaxed\" is no single point, but has each structure converged again in HSE06. At each charge DFT relaxed starting structures about the site. Where a first round of those gave a form of the wanted sort, with an even number of electrons, a learned potential proposed more. The lowest form of that sort was taken, which needn't be the lowest in the cell. Where hops were searched, it then settled, step by step, into any lower minimum that it reaches with its charge kept, either over less than 0.2 eV or, if that minimum is no hop away, by a way no higher than its lowest hop. The film wasn't annealed about it. Only the neutral molecule was searched, whole or split into two hydroxyls. For those, each H in turn was also tried on every O within 6 Å of the chosen one, so they needn't be neighbours. The first starts lay within about 3.5 Å of the chosen O, and were followed wherever they relaxed to. No dispersion correction was added, which would lower a molecule's energy in the film. Its turning and rattling are treated as harmonic vibrations, which is crude in a wide void. A formation energy counts from the free molecule at rest. The edges are from a 2×2×2 mesh through Γ. Electrons that spread over more than a quarter of the atoms are the band's, and give no value. Atoms' charges and spins, lengths and harmonic wavenumbers are r²SCAN's, the last with all but the defect's own atoms held. A free energy adds the ideal gases, those atoms' modes and an O₂'s spin states, less the chosen O's three modes for each O of the film that those atoms include or replace, and no other change in the film's vibrations or edges. To see whether the glass itself had relaxed, each of r²SCAN's forms was undone and relaxed, which can miss a gain. A form one hop away wasn't, and may include one. It's the end of a hop that was recorded, and others may end lower. In, Ga and Zn count as bonded to O, F or N within 2.65, 2.35 and 2.5 Å, and to Cl within 0.35 more. Two anions are bonded within 2.1 Å, or 2.3 with Cl. A metal's count of O leaves out an added O₂. Its bond to O is broken or made if it passes that length by 0.15 Å on both sides. Coordinates are in Å from the middle of the defect's anions, or from the O that has most of a lone hole, as are a form's distances to the chosen site and to other forms. The film's change leaves out any atom that is added or taken out, with its bonds.", "film's_making": "The film is modelled by 6 cubic, periodic and stoichiometric cells of 150 atoms, with no surface and no hydrogen of their own. A learned potential cooled each from a melt, at 30 K/ps from 1,900 to 700 K, at no pressure. Most compositions were cooled more slowly, but those like this one then tend to crystallise. 2 more of this film's cells were dropped for beginning to crystallise. r²SCAN relaxed the cells to zero pressure, though a cube keeps a shear stress of about 1 GPa, and aged them: it put a vacancy (neutral, and +2) or a proton at each O, or a hydride beside each metal atom, relaxed, undid that and relaxed again, and kept any form that was over 0.04 eV lower with no O–O or metal–metal bond. A wider search can still find lower ones. A sputtered or ALD film isn't made so, and its structure may differ.", "known_errors": "At 30 sites of ten such defects in three compositions, r²SCAN's search was repeated with up to twice the starts and other random shakes. Of their 55 forms, 51 kept their energy within 0.05 eV. The other four differed by 0.3 to 0.5 eV (20 to 35% of r²SCAN's mean gap), two each way, so a search can miss a lower form. In cells four times as large, relaxed again in r²SCAN at the lower cutoff and with no new search, 55 formation energies moved by 0.13 eV, and 39 levels by 0.12 (root mean squares; both about 9% of that gap). Those of charged added O, of two holes and of two trapped electrons moved by up to 0.5. At the same structures, 16 r²SCAN levels differed in VASP by 0.04 eV, and 47 formation energies by 0.08 (root mean squares; 3 and 6% of that gap).", "lab_check": "No energy or level of this defect in an amorphous film was compared with a measurement, so those and their trends with composition are unchecked. In crystals, the enthalpies of making Zn(OH)₂, GaOOH and In(OH)₃ from their metals' oxides and water vapour were compared with measured ones, at 298 K and with r²SCAN's harmonic modes. HSE06's were 20% off (0.14 eV for each H₂O; a root mean square), within our bar of 0.2 eV, DD-PBE0's 19%, HISS's 18% and r²SCAN's 6%. HSE06's changes between metals were off by 97% of the measured changes (0.2 eV), which misses our bar of 50%, mostly as it binds GaOOH's water too weakly. The other hybrids' were about as far off, and r²SCAN's by 25%.", "cell": {"atoms": "In12 Zn60 O78", "side_Å": 12.18, "film's_density_g/cm³": 5.92}, "site": "cell 5, site 116, an O that was chosen beside its cell's widest void", "cell's_gap_eV": {"r²SCAN": 1.04, "HSE06": 2.18, "DD-PBE0": 2.9, "HISS": 3.08, "HSE06, relaxed": 2.22}, "charges": [{"charge": "0", "starting_structures": "188", "it_is": "two hydroxyls", "its_anions": [{"atom": "O", "its_metals_(and_how_many_O_each_has)": "Zn at 1.94 Å (4 O), Zn at 1.98 Å (4 O), Zn at 2.30 Å (4 O)", "Bader_charge_e": -1.29}, {"atom": "O", "its_metals_(and_how_many_O_each_has)": "Zn at 1.97 Å (4 O), Zn at 2.16 Å (5 O), Zn at 2.22 Å (4 O)", "Bader_charge_e": -1.28}], "hydrogen": [{"nearest_O_Å": 1.018, "next_O_Å": 1.54, "between_those_O_Å": 2.54, "nearest_O's_metals": "Zn at 1.94 Å (4 O), Zn at 1.98 Å (4 O), Zn at 2.30 Å (4 O)", "other_H_Å": 8.112, "Bader_charge_e": 0.62}, {"nearest_O_Å": 0.989, "next_O_Å": 1.89, "between_those_O_Å": 2.79, "nearest_O's_metals": "Zn at 1.97 Å (4 O), Zn at 2.16 Å (5 O), Zn at 2.22 Å (4 O)", "other_H_Å": 8.112, "Bader_charge_e": 0.6}], "from_the_chosen_site_Å": 2.86, "film's_change": {"furthest_move": "Zn by 1.23 Å", "move_over_0.5_Å": "3 Zn and 2 O", "bonds_broken": "3 Zn–O", "bonds_made": "2 Zn–O"}, "its_own_atoms'_wavenumbers_cm⁻¹": [3306, 2668, 1265, 1099, 1042, 941, 468, 410, 378, 291, 288, 258], "formation_energy_eV": {"r²SCAN": -0.94, "HSE06": -0.65, "DD-PBE0": -0.67, "HISS": -0.8, "HSE06, relaxed": -0.65}, "to_add_for_a_free_energy_eV": {"against": "0.01 bar of H₂O", "100 °C": 0.84}, "lowest_form_of_the_other_sort": {"it_is": "a whole molecule", "its_anions": [{"atom": "O", "its_metals_(and_how_many_O_each_has)": "Zn at 2.33 Å (5 O)", "Bader_charge_e": -1.28}], "hydrogen": [{"nearest_O_Å": 1.015, "next_O_Å": 1.5, "between_those_O_Å": 2.5, "nearest_O's_metals": "Zn at 2.33 Å (5 O)", "other_H_Å": 1.603, "Bader_charge_e": 0.63}, {"nearest_O_Å": 0.982, "next_O_Å": 1.77, "between_those_O_Å": 2.65, "nearest_O's_metals": "Zn at 2.33 Å (5 O)", "other_H_Å": 1.603, "Bader_charge_e": 0.59}], "from_the_chosen_site_Å": 2.45, "film's_change": {"furthest_move": "Zn by 0.25 Å"}, "its_own_atoms'_wavenumbers_cm⁻¹": [3365, 2698, 1595, 1043, 837, 648, 350, 243, 158], "formation_energy_eV": {"r²SCAN": 0.09, "HSE06": 0.44, "DD-PBE0": 0.42, "HISS": 0.34, "HSE06, relaxed": 0.44}, "to_add_for_a_free_energy_eV": {"against": "0.01 bar of H₂O", "100 °C": 0.82}}}], "two_hydroxyls_over_the_whole_molecule_eV": {"r²SCAN": -1.03, "HSE06": -1.09, "DD-PBE0": -1.09, "HISS": -1.14, "HSE06, relaxed": -1.09}, "note_on_the_runs": "A run of rough relaxations has up to four, with the time of all and the steps of the longest.", "run_times": ["rough r²SCAN relaxations of a search, in our DFT code, 51 runs (150 to 153 atoms): 107 to 1,509 s each on 4 vCPUs (AMD EPYC, Intel Xeon).", "relaxations with a learned potential, and not DFT (153 atoms): 6 s on one shared H100.", "r²SCAN relaxation and single point, in our DFT code, 4 runs (150 to 153 atoms): 143 to 356 s each on 8 vCPUs (AMD EPYC, Intel Xeon).", "single points in HSE06, DD-PBE0, HISS, with the search for lower states, in our DFT code, 2 runs (153 atoms): 37 to 51 s each on one H100.", "HSE06 relaxation and single point, in our DFT code, 2 runs (153 atoms): 21 to 31 s each on one H100.", "r²SCAN force constants by finite differences, in our DFT code, 3 runs (150 to 153 atoms): 179 to 1,389 s each on 8 vCPUs (AMD EPYC, Intel Xeon).", "the molecule H₂O in each method, with its modes, in our DFT code (3 atoms): 249 s on 8 vCPUs (AMD EPYC).", "rough r²SCAN relaxations of a search, in our DFT code (150 atoms): 45 s on 8 vCPUs (AMD EPYC).", "single points in HSE06, DD-PBE0, HISS, with the search for lower states, in our DFT code (150 atoms): 31 s on one H200.", "HSE06 relaxation and single point, in our DFT code (150 atoms): 16 s on one H200.", "single points in r²SCAN, HSE06, DD-PBE0, HISS, with the search for lower states, in our DFT code (150 atoms): 86 s on one H200.", "single points in HSE06, with the search for lower states, in our DFT code (150 atoms): 28 s on one H200."]}